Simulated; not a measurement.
{"film": "amorphous La₂Hf₂O₇", "gas": "HCl", "bond": "La–O", "reaction": "La–O + HCl → La–Cl + H–O", "method": "Plane-wave PAW DFT in VASP 6.6.1, at Γ, in fixed periodic cells with one molecule and no spin. The learned potential PET-MAD, with D3(BJ), proposed paths from each bond's roomiest sides, chose the bonds that DFT repeats, and chose the optimiser's steps. r²SCAN+rVV10 converged every minimum and saddle on its own forces at 400 eV, and relaxed down both sides of each saddle. Vibrations, and the energies that an outcome or a doubt quotes, are also at those settings. The other energies are single points at those structures, at 600 eV and with harder PAW datasets for most non-metals, in r²SCAN+rVV10, r²SCAN, rev-vdW-DF2 and PBE0-D3(BJ), of which the last three may prefer other structures. The top and the products were also tried as a triplet and with opposed spins, in r²SCAN+rVV10.", "cells": "The film is modelled by 6 periodic cells, with no surface, which were chosen from 8 for a low energy and a wide gap. First the learned potential PET-MAD-S 1.6 quenched them from the melt at a median of about 80 K/ps, with springs to keep hot anions from pairing. r²SCAN, in an earlier build of our DFT code, then aged each by keeping whichever of over 100 local disturbances lowered it, and r²SCAN+rVV10 relaxed it to zero stress. This record uses 2 of them, with their atoms relaxed again in VASP.", "atoms_in_a_cell": {"Hf": 20, "La": 20, "O": 70}, "check_against_measurements": "These reactions missed our check against the literature, which is thin, and covers only H₂O and H₂ at Si–O, Ge–O, Si–Si and Si–N. With zero-point energies, r²SCAN+rVV10's lowest energies of reaction were 0.5 to 1.6 eV under four measured enthalpies, in silica, a sodium silicate and amorphous silicon, with one sign right. That mean error of 1.1 eV, or 530% of their size, misses both our first mark of 35% and the looser 0.3 eV that replaced it. Looking afterwards, we found each measured value between our lowest and typical ones, so these quickly made cells' most strained bonds are probably weaker than those that such measurements see. Only two of three measured orders were right, as H₂ came out harder to free from silicon than from its nitride. Two barriers met their mark of 25% on average, which says little: H₂'s release from silicon was 36% too high, and SiO₂'s typical barrier for H₂O matched a value that a model only extrapolates from the growth of cracks.", "known_errors": "In 14 such reactions of small molecules, all four functionals put the top too low against CCSD(T), by 0.16 to 0.23 eV on average (12 to 18%). So their agreement doesn't bound the error, and a rate may be 10³ to 10⁴ times too high at 25 °C, though tunnelling would raise the true one. Their energies of reaction were 0.03 to 0.05 eV off (4 to 8%). At 26 bonds in films, none of them a sulphide or selenide, our second DFT code agreed in r²SCAN+rVV10 to about 0.01 eV (1 to 2%). So did a 2×2×2 mesh, but for In₂O₃ and silicon's Si–Si, where it was 0.05 to 0.08 eV higher (3 to 13%). The search can miss the molecule's lowest pose near a bond, which leaves a barrier too low. The rest is by the learned potential. In a cell twice as wide, tops moved by 0.05 eV on average (3%) and products by 0.08 eV (13%), mostly down. The choice of random bonds leaves a typical value unsure by about 0.2 eV (11% of a top, and 27% of an energy of reaction), and a lowest value depends on these cells' few most strained bonds. The search is less sure in a film with a metal. In three of six such cases, twice the effort found a top or products 0.3 to 0.4 eV lower (about half the lowest values' mean size). It moved medians by up to 0.4 eV (45% of their mean size) for H₂O, and by up to 1.9 eV (160%) for HBr in Al₂O₃, so a large molecule's typical values in a dense film mean little.", "definitions": "The molecule H–Y splits across one of the film's bonds M–X, to give M–Y and X–H. Here M is La, X is O, and Y is the molecule's Cl. At a metal, Y usually ends among several cations, of which M is only one and needn't be the nearest, so a film's different bonds can give much the same products. Energies over the free gas include the strain of making room in a cell of fixed volume, which a surface would spare, and which can outweigh the bonds' own energies in a dense film or for a large molecule. The molecule reacts alone, inside the film. A second molecule, a surface, a charge or a radical can lower the barrier greatly. Other reactions, as where H goes to an atom that isn't bonded to M, weren't searched, and may be easier or end lower. These products too may lie lower once they have moved further apart. The top is the path's highest saddle, and the barrier counts from the lowest minimum found before it, which is usually the intact molecule near the bond or bound to M. Its way through the film to that minimum isn't included, and may be the slower step. The potential also proposed other forms of the molecule and of the products near the path's two ends, and the ways between those and the path weren't followed. The energy of reaction is that of the products' lowest form found. Where the film relaxed lower once the gas was taken away, energies count from that. Rates are for one bond, by harmonic transition-state theory, with no tunnelling or back reaction. Only the molecule, M, X and X's own H vibrate, none more softly than 60 cm⁻¹. A prefactor goes with the barrier as given, and so holds the zero-point term. The rate at 1 bar is the rate once there times the chance that a molecule is there, in equilibrium with an ideal gas, and free energies have each gas at 1 bar. The film needn't last at these temperatures.", "search": "The cells have 270 such bonds. The potential searched 16 at random, and 16 more whose tops or products were their cell's lowest in a quicker look at the rest. At the random ones it found the molecule falling apart once it was put there at 15 and the molecule splitting at another bond first at 1. Those counts aren't DFT's.", "summary_eV": {"the lowest top over the free gas": {"note": "Of the 3 bonds studied, the molecule falls apart with no barrier once it's put there at 3. The lowest start with no barrier lies about 0.4 eV over the free gas, in r²SCAN+rVV10."}, "the barrier at the bond with the lowest top": {"note": "Of the 3 bonds studied, the molecule falls apart with no barrier once it's put there at 3."}, "the lowest energy of reaction": {"r²SCAN+rVV10": -2.39, "r²SCAN": -1.99, "rev-vdW-DF2": -2.03, "PBE0-D3(BJ)": -2.44, "note": "M and X stay bonded. It isn't known whether the film goes back to what it was once the gas is taken away."}, "a typical top over the free gas": {"note": "Of the 2 typical bonds studied, the molecule falls apart with no barrier once it's put there at 2."}, "a typical barrier": {"note": "None is given at a metal, where it would mostly measure dragging a bound molecule from another cation to a crowded bond."}}, "methods_agree_on": {"the sign of the lowest energy of reaction": true, "the sign of a typical energy of reaction": true, "the order of their energies of reaction": true}, "bonds": [{"cell": 1, "atoms_M_and_X": [31, 77], "chosen_for": "being typical", "outcome": "Once put beside the bond, the molecule falls apart with no barrier. It was let go from a structure that the potential had relaxed with the molecule held together, which is no minimum, and which r²SCAN+rVV10 at 400 eV puts about 1.8 eV over the free gas. M and X stay bonded in the products.", "r²SCAN+rVV10": {"zero-point_energies_to_add_eV": {"products": 0.14}, "bare_film": {"M's_neighbours_Å": "O 2.33, O 2.41, O 2.54, O 2.55, O 2.60, O 2.67, O 2.82, O 2.90", "X's_neighbours_Å": "Hf 2.02, La 2.55, La 2.65, La 2.68", "angles_at_X_from_M_degrees": [101, 111, 115], "distances_Å": {"M–X": 2.55}, "Bader_charges": {"M": 2.16, "X": -1.36}, "gap_at_Γ_eV": {"r²SCAN+rVV10": 4.2, "PBE0-D3(BJ)": 5.87}}, "products": {"distances_Å": {"M–X": 2.66, "M–Y": 3.14, "Y–H": 2.93, "X–H": 0.98}, "Bader_charges": {"M": 2.18, "X": -1.37, "Y": -0.77, "H": 0.61}, "Y's_neighbours_Å": "Hf 2.89, La 3.07, La 3.14, La 3.19, La 3.24", "other_bonds_changed": {"made": {"Hf–O": 2, "Hf–Cl(Y)": 1, "La–O": 9, "La–Cl(Y)": 3}, "parted": {"Hf–O": 1, "La–O": 8, "La(M)–O": 1, "La–O(X)": 1}}, "gap_at_Γ_eV": {"r²SCAN+rVV10": 4.19, "PBE0-D3(BJ)": 6.03}}, "atoms_about_M_in_the_products_Å": "La(M) 0.00 0.00 0.00; O -0.49 0.29 -2.25; O -1.56 1.80 -0.40; O -1.91 -1.47 0.86; H(H) 0.89 1.66 1.76; O 2.30 0.45 -1.15; O 0.50 -2.58 -0.04; O(X) 1.33 2.08 0.99; O -0.42 0.35 2.61; Cl(Y) 2.54 -0.76 1.68; Hf 2.73 2.37 -0.60; O 1.31 3.49 -1.47; Hf 0.85 -0.54 4.02; O 1.69 1.47 3.94; La -0.96 2.29 3.85; La 3.46 2.21 2.61; O 3.36 3.97 0.47; O 2.73 -1.21 4.57"}, "doubts": ["Some of these results are doubtful; see the notes after them."], "notes_on_the_results": {"doubts": ["With the gas taken from the path's start, the film relaxes to a form 1.46 eV over its first, so energies over the bare film may be too high by as much."]}}, {"cell": 2, "atoms_M_and_X": [21, 86], "chosen_for": "a low top and low products", "outcome": "Once put beside the bond, the molecule falls apart with no barrier. It was let go from a structure that the potential had relaxed with the molecule held together, which is no minimum, and which r²SCAN+rVV10 at 400 eV puts about 0.4 eV over the free gas. The products' lowest form is 0.49 eV under the path's own end. M and X stay bonded in the products.", "over_the_free_gas_and_the_bare_film_eV": {"products": {"r²SCAN+rVV10": -2.39, "r²SCAN": -1.99, "rev-vdW-DF2": -2.03, "PBE0-D3(BJ)": -2.44}}, "r²SCAN+rVV10": {"zero-point_energies_to_add_eV": {"products": 0.16}, "bare_film": {"M's_neighbours_Å": "O 2.25, O 2.41, O 2.41, O 2.41, O 2.55, O 2.81", "X's_neighbours_Å": "Hf 2.03, La 2.41, La 2.67", "angles_at_X_from_M_degrees": [86, 117], "distances_Å": {"M–X": 2.41}, "Bader_charges": {"M": 2.13, "X": -1.35}, "gap_at_Γ_eV": {"r²SCAN+rVV10": 4.23, "PBE0-D3(BJ)": 6.05}}, "products": {"distances_Å": {"M–X": 2.89, "M–Y": 3.22, "Y–H": 3.54, "X–H": 0.99}, "Bader_charges": {"M": 2.13, "X": -1.38, "Y": -0.76, "H": 0.63}, "Y's_neighbours_Å": "La 2.85, La 3.02, La 3.07, La 3.17, Hf 3.20, La 3.22", "other_bonds_changed": {"made": {"Hf–O": 1, "La–Cl(Y)": 4, "La–O": 1}, "parted": {"La–O": 1}}, "gap_at_Γ_eV": {"r²SCAN+rVV10": 4.33, "PBE0-D3(BJ)": 6.21}}, "atoms_about_M_in_the_products_Å": "La(M) 0.00 0.00 0.00; O 0.76 1.20 -1.75; O 2.32 -0.63 -0.08; O -1.73 -0.52 1.66; O -1.75 0.86 -1.52; O 1.46 1.32 1.56; H(H) -1.45 -0.70 -2.20; O(X) -1.15 -1.64 -2.08; O -0.42 2.90 0.57; Cl(Y) -0.04 -3.22 -0.17; La -2.88 -2.25 0.15; O 1.41 -0.87 -3.34; Hf 0.45 -2.60 -3.27; La -0.05 0.84 -4.15; O 1.91 -3.57 -2.39; O -1.80 -0.84 -4.60; La -0.22 -4.89 2.14; La -3.25 -2.45 -3.73; O -1.10 -3.90 -3.92", "rates": {"25 °C": {"free_energy_of_reaction_eV": -1.81}, "400 °C": {"free_energy_of_reaction_eV": -1.24}, "900 °C": {"free_energy_of_reaction_eV": -0.51}}}, "doubts": ["It isn't known whether the film goes back to what it was once the gas is taken away."]}, {"cell": 2, "atoms_M_and_X": [29, 69], "chosen_for": "being typical", "no_result": "r²SCAN+rVV10 gave no result here. The products didn't come to rest."}, {"cell": 2, "atoms_M_and_X": [29, 86], "chosen_for": "a low top and low products", "no_result": "r²SCAN+rVV10 gave no result here. The products didn't come to rest."}, {"cell": 2, "atoms_M_and_X": [29, 94], "chosen_for": "a low top", "no_result": "r²SCAN+rVV10 gave no result here. The products didn't come to rest."}, {"cell": 2, "atoms_M_and_X": [34, 89], "chosen_for": "being typical", "outcome": "Once put beside the bond, the molecule falls apart with no barrier. It was let go from a structure that the potential had relaxed with the molecule held together, which is no minimum, and which r²SCAN+rVV10 at 400 eV puts about 1.2 eV over the free gas. M and X stay bonded in the products.", "over_the_free_gas_and_the_bare_film_eV": {"products": {"r²SCAN+rVV10": -1.09, "r²SCAN": -0.71, "rev-vdW-DF2": -0.72, "PBE0-D3(BJ)": -1.21}}, "r²SCAN+rVV10": {"zero-point_energies_to_add_eV": {"products": 0.15}, "bare_film": {"M's_neighbours_Å": "O 2.36, O 2.37, O 2.43, O 2.52, O 2.53, O 2.55, O 2.59, O 2.82", "X's_neighbours_Å": "Hf 2.09, Hf 2.10, La 2.55, La 2.57", "angles_at_X_from_M_degrees": [95, 99, 129], "distances_Å": {"M–X": 2.55}, "Bader_charges": {"M": 2.14, "X": -1.35}, "gap_at_Γ_eV": {"r²SCAN+rVV10": 4.23, "PBE0-D3(BJ)": 6.05}}, "products": {"distances_Å": {"M–X": 2.43, "M–Y": 3.21, "Y–H": 3.75, "X–H": 0.98}, "Bader_charges": {"M": 2.11, "X": -1.34, "Y": -0.76, "H": 0.59}, "Y's_neighbours_Å": "La 2.84, La 3.00, La 3.07, La 3.14, La 3.21", "other_bonds_changed": {"made": {"Hf–O": 1, "La–Cl(Y)": 4}, "parted": {"Hf–O(X)": 1, "La(M)–O": 1, "La–O": 1}}, "gap_at_Γ_eV": {"r²SCAN+rVV10": 4.11, "PBE0-D3(BJ)": 5.98}}, "atoms_about_M_in_the_products_Å": "La(M) 0.00 0.00 0.00; O 2.06 0.04 1.12; O 0.17 -2.32 -0.32; O 0.49 2.17 -0.86; O(X) -0.70 -0.90 2.15; O -0.61 -0.54 -2.36; O 2.03 -0.40 -1.52; O -2.51 -0.50 -0.42; H(H) -1.53 -1.27 1.75; Cl(Y) -1.62 2.44 1.30; O 0.55 1.33 3.00; La -2.15 -2.95 -0.53; Hf 1.99 -0.12 3.11; La -1.78 0.84 3.64; O -2.16 -3.03 1.85; O 1.28 -2.18 3.54; Hf -0.66 -2.82 3.31; O -4.21 -0.65 2.00; O -2.38 4.15 -0.82; O -2.25 -1.54 4.09; Hf -3.80 -2.46 2.94; La -4.41 3.48 1.63", "rates": {"25 °C": {"free_energy_of_reaction_eV": -0.51}, "400 °C": {"free_energy_of_reaction_eV": 0.05}, "900 °C": {"free_energy_of_reaction_eV": 0.77}}}}, {"cell": 2, "atoms_M_and_X": [35, 101], "chosen_for": "being typical", "no_result": "r²SCAN+rVV10 gave no result here. The products didn't come to rest."}, {"cell": 2, "atoms_M_and_X": [40, 47], "chosen_for": "being typical", "no_result": "r²SCAN+rVV10 gave no result here. The products didn't come to rest."}], "run_times": ["a relaxation of the film alone, in VASP, with no result: 7,528 s on 16 vCPUs (Intel Xeon).", "r²SCAN+rVV10 relaxation of the film alone, in VASP, 2 runs (110 atoms): 914 to 8,326 s each on 16 vCPUs (AMD EPYC).", "a search for the reaction's paths with the learned potential PET-MAD and D3(BJ), 2 runs (112 atoms): 4,626 to 5,033 s each on 8 vCPUs (Intel Xeon).", "r²SCAN+rVV10 search for the saddle and its two sides, in VASP, with the learned potential PET-MAD choosing the steps, 8 runs (112 atoms): 2,387 to 26,395 s each on 16 vCPUs (AMD EPYC, Intel Xeon).", "r²SCAN+rVV10 relaxation of the products, in VASP, with the learned potential PET-MAD choosing the steps, 8 runs (112 atoms): 677 to 29,059 s each on 16 vCPUs (AMD EPYC, Intel Xeon).", "single points in r²SCAN+rVV10, then rev-vdW-DF2, then r²SCAN, then PBE0-D3(BJ), in VASP, 6 runs (2 to 112 atoms): 176 to 18,362 s each on 16 vCPUs (AMD EPYC, Intel Xeon).", "vibrations of the reacting atoms, in VASP, with no result as it passed its time limit: 28,804 s on 16 vCPUs (Intel Xeon).", "r²SCAN+rVV10 vibrations of the reacting atoms, by finite differences, in VASP (112 atoms): 10,127 s on 32 vCPUs (AMD EPYC).", "r²SCAN+rVV10 single points with no spin, opposed spins and as a triplet, in VASP, 2 runs (112 atoms): 8,403 to 10,767 s each on 16 vCPUs (AMD EPYC).", "r²SCAN+rVV10 relaxation of the film once the gas is taken out, in VASP, with the learned potential PET-MAD choosing the steps, 3 runs (110 atoms): 3,615 to 27,012 s each on 16 vCPUs (AMD EPYC, Intel Xeon).", "r²SCAN+rVV10 vibrations of the reacting atoms, by finite differences, in VASP, 5 runs (110 to 112 atoms): 2,691 to 17,307 s each on 16 vCPUs (AMD EPYC, Intel Xeon).", "single points with other spins, in VASP, with no result as it passed its time limit: 10,804 s on 16 vCPUs (Intel Xeon).", "r²SCAN+rVV10 single points with no spin, opposed spins and as a triplet, in VASP (112 atoms): 2,522 s on 32 vCPUs (AMD EPYC).", "r²SCAN+rVV10 relaxation and vibrations of the free gas, in VASP (2 atoms): 303 s on 16 vCPUs (Intel Xeon)."]}